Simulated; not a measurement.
{"formula": "TlBiTe2", "space_group": "R-3m", "property": "relaxed structure and ground state", "method": {"name": "MS2", "program": "VASP 6.6.1", "in_general": "The crystal is relaxed with density functional theory in VASP, a plane-wave PAW code, using MS2, a meta-GGA functional, with spin. DFT starts from a learned potential's guess (PET-MAD or PET-OMat) where that lies near the starting structure, and from the starting structure too where the guess goes far. A few collinear magnetic orders are tried wherever a moment survives, and the relaxation keeps the starting symmetry unless such an order lowers it. All this is at 0 K, for perfectly ordered crystals, without zero-point energy, spin–orbit coupling, a Hubbard U or long-range dispersion forces. VASP gives the energies, forces and stresses, and our own optimiser moves the atoms and the cell, with the stress corrected for the finite cutoff. In our tests, runs on one structure settled in states up to 0.17 eV per atom apart, and volumes were up to 8% too small.", "caveats": ["Spin–orbit coupling, which is left out, may narrow or close this gap. In our tests on 266 insulators with bismuth, pooled over methods from PBE and r²SCAN to hybrids and G₀W₀, it took 0.45 eV off the gap in the median, and up to 1.7."]}, "structure": {"cell": {"a": 4.505, "c": 23.179}, "sites": [["Tl", "3a", 0, 0, 0], ["Bi", "3b", 0, 0, 0.5], ["Te", "6c", 0, 0, 0.2426]], "relaxed_in": "MS2", "starting_structure": "a calculated one from the Materials Project", "before_relaxation": {"space_group": "R-3m", "cell": {"a": 4.553, "c": 23.891}, "sites": [["Tl", "3a", 0, 0, 0], ["Bi", "3b", 0, 0, 0.5], ["Te", "6c", 0, 0, 0.2407]]}}, "values": {"volume_Å3_per_atom": 33.95, "density_g_per_cm3": 8.18, "formation_energy_eV_per_atom": -0.27, "band_gap_eV": 0.28, "least_direct_gap_eV": 0.31, "magnetic_order": "none"}, "measured": ["Measured at an unlisted temperature: a = 4.527 Å and c = 23.118 Å (Hockings and White, Acta Crystallographica 14, 328, 1961; COD 2310403). The relaxed volume is 0.7% smaller. Only the cell is compared, since that entry's coordinates are uncertain."], "notes_on_the_results": {"notes": ["Relaxed TlBiTe₂: space group R-3m, 4 atoms in the primitive cell, 33.95 Å³ per atom, 8.18 g/cm³", "Neighbours: Tl has 6 Te at 3.35 Å [TlTe₆ octahedron, angles 85 to 95°]. Bi has 6 Te at 3.14 Å [BiTe₆ octahedron]. Te has 3 Bi at 3.14 Å and 3 Tl at 3.35 Å.", "Formation energy: −0.270 eV per atom, from hcp Tl (space group P6_3/mmc), rhombohedral Bi (space group R-3m) and trigonal Te (space group P3_121).", "Magnetism: no moments survive from a start with parallel spins.", "Band gap (MS2): 0.28 eV, indirect, from a point near k = (0.12, 0, 1.12) to Γ. The least direct gap is 0.31 eV, at Γ. Spin–orbit coupling, which is left out, may narrow or close this gap. In our tests on 266 insulators with bismuth, pooled over methods from PBE and r²SCAN to hybrids and G₀W₀, it took 0.45 eV off the gap in the median, and up to 1.7. Here k is in the reciprocal axes of the conventional cell."]}, "run_times": {"this_calculation": ["VASP, MS2 single point (4 atoms, 32 k-points, spin-polarised, light settings): 79 s on 4 vCPUs (AMD EPYC).", "The learned potential PET-OMat, finite-difference Hessian to precondition DFT's relaxation, 2 runs (4 atoms): 8 to 10 s each on 4 vCPUs.", "VASP, MS2 relaxation, 2 runs (4 atoms): 2.2 min (64 k-points, 4 steps) and 2.9 min (196 k-points, 3 steps) on 4 vCPUs.", "VASP, MS2 single point with band energies (4 atoms, 196 k-points, bands at 153 k-points): 5.5 min on 4 vCPUs (Intel Xeon).", "Together these used 49 vCPU-minutes."]}}